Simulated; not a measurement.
{"formula": "ScMg8Au6", "space_group": "R-3", "property": "Mössbauer parameters", "of": {"nucleus": "197Au"}, "method": {"name": "r²SCAN", "program": "dft", "known_error": "Those of linear gold(I) were 11 to 38% too small, and those of square-planar gold(III) up to 1.9 mm/s off, most of all where the measured one is near zero."}, "notes": ["Spin–orbit coupling is left out, which can move the gradients at and beside Au. In our tests it moved some heavy elements' by next to nothing, and Bi's in Bi₂Se₃ by over half.", "The line was fitted to shifts from −1.47 to +2.45 mm/s, so one outside that range may be further off."], "values": {"sites": {"Au": {"isomer_shift_mm_per_s": null, "quadrupole_splitting_mm_per_s": -1.18, "Vzz_1e21_V_per_m2": -10.9, "asymmetry": 0.33, "Vzz_axis": "at 19° to its shortest bond (to Mg)"}}}, "structure": {"cell": {"a": 7.889, "c": 16.849}, "sites": [["Sc", "3a", 0, 0, 0], ["Mg", "6c", 0, 0, 0.3334], ["Mg", "18f", 0.0008, 0.3335, 0.8832], ["Au", "18f", 0.0008, 0.3361, 0.0538]], "relaxed_in": "r²SCAN", "starting_structure": "a calculated one from the Alexandria database"}, "ground_state": {"method": "r²SCAN", "program": "dft", "energy_above_hull_meV_per_atom": 35, "magnetic_order": "none"}, "notes_on_the_results": {"notes": ["The parameters are for atoms at rest. Velocities are for the γ ray of 77.3 keV. The splitting has the sign of eQVzz, for the ground level's tabulated quadrupole moment Q of +547 mb (Stone, IAEA, INDC(NDS)-0833, 2021).", "At Au the isomer shift comes out as +5.49 mm/s.", "By Löwdin's projections in the DFT code, Au's d orbitals hold 9.79 electrons, and dxy + dx²−y² − (dxz + dyz)/2 − dz² is −0.01, with z along the axis of Vzz. These counts move charge from anions to cations, so they compare only between sites with like neighbours, and to about 0.03 electron. A positive imbalance makes Vzz more positive, but uneven p orbitals, which aren't counted, often outweigh it.", "The isomer shift is against a source in Pt, from the density at the nucleus by a straight line that is fitted to the measured shifts of 12 sites. It misses those by nearly a fifth of their range, so the shift isn't given as a value."]}, "run_times": {"this_property": ["r²SCAN single point with electric field gradients (15 atoms, 640 k-points): 3.1 min on 4 vCPUs (Intel Xeon).", "r²SCAN single point with electric field gradients on a coarser k-mesh as a check (15 atoms, 324 k-points): 92 s on 4 vCPUs (Intel Xeon).", "r²SCAN single point (15 atoms, 324 k-points): 12 s on 16 vCPUs (AMD EPYC).", "Together these used 22 vCPU-minutes."]}}